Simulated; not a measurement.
{"formula": "Cu2MgO4", "space_group": "I4_1/a", "property": "point defect", "of": {"defect": "Li on Mg's site"}, "method": {"name": "HSE06 supercell at one k-point, with the atoms held where r²SCAN left them after a search in PBEsol, and corrected for its size", "program": "VASP 6.6.1, with our DFT code for the band gap and the permittivities, and pydefect 0.10.1 for the correction"}, "notes": ["Charges from +3 to −1 were calculated, in a supercell of 84 atoms whose images lie 9.7 Å apart. There, at one mean-value k-point, away from Γ, VASP relaxed 16 defect structures with PBEsol, and then, with r²SCAN, the best at each charge that the defect held. A relaxation stops, often at its first step in the second functional, once it is predicted to gain under 4 meV more in the first or 8 meV in the second, and that gain is counted. One that runs out of steps may have up to 50 meV left. The size correction (after Kumagai and Oba) uses a static permittivity of 11 to 24 by axis.", "This Li has no valence electron left to give once the defect's charge is −1, so at +1 the further holes are on the host's atoms. Only the nearest neighbours are listed, so longer bonds may be left out.", "The remaining notes are on the crystal's structure and ground state.", "In our tests on oxides and fluorides of Cu or Ag that is beyond divalent, the gap in r²SCAN was typically 45 to 65% narrower than HSE06's, which may itself be too wide."], "caution": "Some of these results are doubtful; see the notes after them.", "values": {"host_band_gap_eV": 2.12, "stable_charges": [1, -1], "further_charges_may_be_stable": true, "transition_levels": [{"charges": "+1/-1", "above_valence_band_eV": 0.69, "below_conduction_band_eV": 1.43}]}, "structure": {"origin_choice": 2, "cell": {"a": 5.368, "c": 9.313}, "sites": [["Cu", "8c", 0, 0, 0], ["Mg", "4b", 0, 0.25, 0.625], ["O", "16f", 0.1569, 0.0468, 0.8272]], "relaxed_in": "r²SCAN", "starting_structure": "a calculated one from the Alexandria database"}, "ground_state": {"method": "r²SCAN", "program": "our DFT code", "energy_above_hull_meV_per_atom": 12, "magnetic_order": "none"}, "notes_on_the_results": {"notes": ["VASP then ran HSE06 on four of the defect's structures and on the perfect cell, with the atoms held. Those are the states that were stable in r²SCAN or might become so, and the hybrid hasn't tested any other charge. The valence-band top is the perfect cell's highest level, moved by r²SCAN's step from its k-point to the true top, and the gap of 2.1 eV is HSE06's by our DFT code.", "As the Fermi level rises through the gap, the defect's charge goes from +1 to −1. (+1/−1) lies 0.69 eV above the valence-band top and 1.43 eV below the conduction-band bottom. It takes more than one electron at once, but there the charge 0 lies 0.03 eV higher, so near that a negative U isn't shown.", "Counting from the valence-band top, the study from r²SCAN's energies, in the same gap, has (+1/−1) at 0.77 eV.", "At a charge of −1, it has 8 O at 2.25 to 2.38 Å, where Mg had 8 O at 2.19 to 2.33 Å. At a charge of +1, it has 6 O at 1.98 to 2.32 Å, where Mg had 8 O at 2.19 to 2.33 Å (of which 2 O are now 2.50 to 2.71 Å away), and lies 0.4 Å off the site, and one O atom has moved 0.8 Å off its site, and two O have formed a bond of 1.50 Å.", "At a charge of +1, HSE06 leaves a force of 1.6 eV/Å, net of any in the perfect cell, on an atom, so that state might gain up to some tenths of an eV by relaxing."], "on_the_method": {"known_error": "Only two deep acceptors' levels were checked, which were 0.06 and 0.13 eV deeper than measured."}}, "run_times": {"this_property": ["Our DFT code, r²SCAN single point (14 atoms, 75 k-points): 3 s on 4 vCPUs (AMD EPYC).", "Our DFT code, HSE06 single point with band energies (14 atoms, 5×5×5 k-mesh, bands at 1 k-point): 47 s on 16 vCPUs (Intel Xeon).", "Our DFT code, r²SCAN single point with band energies (14 atoms, 128 k-points, bands at 4 k-points): 4 s on 4 vCPUs (AMD EPYC).", "Our DFT code, r²SCAN DFPT Γ-point phonons, permittivity and Born charges with their ground state (14 atoms, 6×6×6 k-mesh, further k-points of its own for the field's response): 47 s on 16 vCPUs (AMD EPYC).", "pydefect, finite-size charge corrections, 26 runs: 1 to 4 s each on 4 vCPUs, summing to 63 s.", "Its runs, timed or not, include those on the perfect crystal, and the semilocal search for the defect's structures."]}}